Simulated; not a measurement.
{"formula": "KCuF3", "space_group": "I4/mcm", "property": "the electronic and static permittivities, Born charges and optical vibrations at Γ", "method": {"name": "the dielectric response, starting from the crystal as relaxed in PBE0", "program": "our DFT code", "run_in": "PBE0", "as_run": ["Our DFT code calculated the response to a field and the vibrations at Γ by perturbation theory in PBE0, for the relaxed crystal, in its magnetic order. The force constants come from a coarser k-mesh than usual, on which soft polar vibrations come out too soft."], "by_quantity": ["birefringence: PBE0, of the electrons alone, at long wavelengths; in size", "refractive index: PBE0, of the electrons alone, at long wavelengths"], "in_general": "Perturbation theory gives the electronic permittivity and, except in most magnets, the Born charges. Where it can't take the ground state's functional, another stands in. Harmonic vibrations give the ions' part. Against measurements, r²SCAN's electronic permittivity was typically 5% off (HSE06's 2%), at worst 31% high or 66% low, and the top frequency 3%. Across 120 crystals, r²SCAN's static permittivity was typically 4% off below 20, and 21% above. Our DFT code gives the electrons' response and force constants. A repeat uses VASP. Our own scripts take slopes where runs give only forces or Berry phases, impose symmetry and sum rules, find the modes, and apply Gonze and Lee's formulas."}, "notes": ["Our DFT code calculated the response to a field and the vibrations at Γ by perturbation theory in PBE0, for the relaxed crystal, in its magnetic order. The force constants come from a coarser k-mesh than usual, on which soft polar vibrations come out too soft."], "structure": {"cell": {"a": 5.936, "c": 7.837}, "sites": [["K", "4a", 0, 0, 0.25], ["Cu", "4d", 0, 0.5, 0], ["F", "4b", 0, 0.5, 0.25], ["F", "8h", 0.224, 0.724, 0]], "relaxed_in": "PBE0", "starting_structure": "a measured one from the Crystallography Open Database"}, "values": {"electronic_permittivity": 2.29, "static_permittivity": 8.1, "refractive_index": 1.513, "birefringence": 0.03, "lowest_optical_vibration_at_Γ_in_cm⁻¹": 22, "highest_vibration_at_Γ_without_the_longitudinal_shift_in_cm⁻¹": 544, "highest_vibration_at_Γ_with_the_longitudinal_shift_in_cm⁻¹": 547}, "notes_on_the_results": {"notes": ["Electronic permittivity ε∞, with the ions held: 2.26 in the plane of a and b and 2.35 along c, with a mean of 2.29. Well below the gap and above the vibrations, the mean gives a refractive index of 1.513, and the birefringence is 0.030, with the higher index for a field along c.", "Born charges in e, as means over directions: K +1.19, Cu +2.17 (principal values +1.89, +2.27 and +2.33), F1 −1.11 (principal values −1.83, −0.75 and −0.75), F2 −1.12 (principal values −1.67, −0.86 and −0.84).", "Static permittivity, with the ions free and the cell held: 8.54 in the plane of a and b and 7.24 along c, with a mean of 8.10. Of the 5.81 that the ions add to the mean, 2.57 comes from the vibration at 110 cm⁻¹ (kinetic energy 72% K and 19% F), 0.87 from that at 114 cm⁻¹ (76% K, 13% Cu and 12% F) and 0.86 from that at 181 cm⁻¹ (53% F and 47% Cu). The polar vibrations' mean frequency, weighted by what each adds and taken over inverse squares, is 132 cm⁻¹.", "Optical vibrations at Γ, without the longitudinal shift, run from 22 to 544 cm⁻¹, and number 27. The lowest one's kinetic energy is 99% F, and the highest one's 100% F. With the field that a long polar wave brings, the highest frequency in any direction is 547 cm⁻¹, and that vibration's kinetic energy is 68% F and 31% Cu."]}, "run_times": {"this_calculation": ["Our DFT code, PBE0 DFPT Γ-point phonons with their ground state (20 atoms, 3×3×3 k-mesh, spin-polarised): 25 min on 32 vCPUs (AMD EPYC).", "Our DFT code, PBE0 single point (20 atoms, 3×3×3 k-mesh, spin-polarised): 39 s on 16 vCPUs (Intel Xeon).", "Our DFT code, PBE0 DFPT permittivity and Born charges with their ground state (20 atoms, 3×3×3 k-mesh, spin-polarised): 4.4 min on 32 vCPUs (AMD EPYC).", "Together these used 16 vCPU-hours."]}}